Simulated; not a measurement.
{"material": "amorphous C₆₄H₃₆ at 2.627 g/cm³", "family": "covalent amorphous films", "design": {"base": "C", "second": "H", "second_percent": 36, "third": null, "third_percent": 0, "fourth": null, "fourth_percent": 0, "packing": 100}, "nominal_atomic_percent": {"C": 64.0, "H": 36.0}, "method": "One cell of this glass, which learned potentials quenched from the melt and DFT then relaxed. One cell's values scatter about the glass's. Springs hindered gas molecules from forming while it was hot, and where there is Si they also hinder any O from bonding to C or H. The density is an input. So fast a quench leaves far more dangling bonds than a real film has, and the composition may really crystallise or unmix. VASP then calculated the cells in r²SCAN+rVV10 at one k-point, without spin. A cell counts as relaxed if no force is over 0.15 eV/Å. A learned potential proposes how the ions follow a strain or a field, and directions in which it slides are pinned. That can leave one cell's modulus a fifth too high. The moduli are Voigt's averages, an upper bound. Neighbours are counted within 0.4 Å of the sum of their covalent radii but not across four-membered rings, and their means are over the atoms other than hydrogen. The mean bond length averages each kind of bond's median, and leaves out bonds to hydrogen. The formation energy is from the elements' crystals and molecules, whose runs had their own cutoff and k-meshes, with no correction. The electrons' responses are plain r²SCAN's. The spectrum is of independent electrons on a finer mesh, with the empty bands raised by HSE06's shift. The index is at 633 nm, from ε∞ in a finite field, with that spectrum's dispersion. A defect's absorption can pull a cell's index below √ε∞.", "check_against_measurements": {"summary": "Against measurements on deposited films, at their measured densities, this method's mean error, and its root-mean-square error in a change, were: Young's modulus 15% high and 31% (9 cases, and 4 with no value); index 31% high and 76% (10 cases, and 7 with no value); dielectric constant κ 4% low and 23% (13 cases, and 1 with no value). Over amorphous materials of all sorts, they were 1% high and 2% for 50 bond lengths, and 1% high and 13% for 53 coordination numbers. The index did no better than predicting no change. No formation energy or thermal conductivity was compared.", "properties": {"Young's modulus": {"bar": "missed, with an error in a change of 31%, against a bar of 22% and 143% for predicting no change", "least_change_taken_as_resolved": "37%"}, "dielectric constant κ": {"bar": "missed, with an error in a change of 23%, against a bar of 15% and 40% for predicting no change", "least_change_taken_as_resolved": "27%"}, "mean bond length": {"bar": "missed, with an error in a change of 2.7% among films, against a bar of 2% and 22% for predicting no change", "least_change_taken_as_resolved": "4%"}, "mean coordination number": {"bar": "missed, with an error in a change of 13% (15% among films), against a bar of 10% and 69% for predicting no change", "least_change_taken_as_resolved": "17%"}}, "failed": {"refractive index": "an error in a change of 76%, against a bar of 3.5% and 18% for predicting no change"}}, "atoms_in_the_cell": {"C": 85, "H": 48}, "density_g_per_cm3": 2.627, "youngs_modulus_gpa": 452.867, "mean_coordination": 3.765, "mean_bond_length_angstrom": 1.506, "formation_energy_ev_per_atom": 0.278, "pressure_gpa": 27.576, "bulk_modulus_gpa": 290.538, "shear_modulus_gpa": 182.576, "electronic_dielectric_constant": 5.247, "hse06_gap_between_levels_at_gamma_ev": 2.95, "failures": [], "structure_from_the_learned_potential": {"cubic_cell_side_angstrom": 8.776, "positions_angstrom": {"C": [[5.229, 3.193, 5.477], [3.046, 3.071, 4.348], [0.522, 0.38, 5.825], [3.206, 6.734, 7.533], [6.51, 4.639, 3.766], [8.725, 3.282, 8.146], [2.572, 2.84, 0.487], [5.694, 0.729, 5.239], [7.544, 0.222, 3.773], [5.991, 2.399, 1.85], [7.951, 4.681, 5.719], [4.365, 6.087, 8.183], [5.422, 8.493, 3.008], [1.115, 6.946, 5.173], [1.265, 4.876, 0.157], [0.968, 7.587, 7.622], [5.795, 8.003, 5.693], [3.937, 0.541, 1.516], [7.631, 1.311, 7.545], [1.176, 2.782, 7.383], [1.309, 4.258, 3.075], [2.86, 1.723, 4.986], [0.842, 2.885, 5.906], [0.75, 1.539, 3.673], [3.339, 0.622, 0.356], [8.408, 2.545, 3.58], [1.854, 1.901, 2.652], [3.935, 3.94, 5.122], [5.936, 7.603, 0.536], [1.482, 1.361, 7.746], [2.098, 7.129, 8.491], [6.285, 1.163, 1.087], [2.563, 6.017, 1.953], [7.98, 4.877, 4.162], [0.095, 3.92, 3.516], [5.021, 5.777, 1.936], [6.207, 3.635, 1.422], [1.615, 5.668, 3.055], [8.724, 4.824, 8.156], [0.726, 8.16, 4.752], [3.532, 0.76, 4.051], [6.334, 4.157, 0.058], [7.446, 5.598, 1.559], [5.036, 0.91, 3.894], [2.953, 0.772, 2.688], [6.82, 8.063, 6.795], [6.324, 3.286, 7.639], [0.267, 0.084, 3.528], [5.06, 1.819, 6.159], [4.814, 6.672, 0.697], [1.998, 5.972, 4.499], [1.241, 1.633, 5.127], [0.072, 5.397, 6.742], [5.837, 5.626, 4.744], [5.426, 2.289, 3.248], [6.401, 7.058, 4.682], [7.439, 2.458, 4.739], [0.071, 2.702, 0.789], [6.153, 3.165, 4.272], [0.699, 6.577, 6.529], [6.326, 1.061, 8.321], [2.276, 3.185, 3.258], [3.432, 6.278, 4.604], [6.514, 5.141, 6.039], [1.371, 0.116, 6.972], [7.422, 5.231, 0.111], [5.394, 0.062, 1.572], [2.168, 1.404, 0.172], [7.141, 0.995, 5.042], [7.181, 6.696, 0.601], [2.14, 3.739, 8.183], [4.355, 5.349, 4.773], [3.753, 5.052, 1.984], [5.715, 4.06, 6.566], [8.114, 3.169, 5.899], [6.658, 7.831, 3.461], [6.272, 4.891, 2.244], [3.605, 1.583, 6.254], [0.402, 8.3, 2.149], [7.665, 2.765, 7.289], [7.776, 0.482, 6.307], [5.998, 8.416, 8.025], [1.457, 2.23, 1.236], [5.462, 2.066, 7.657], [1.901, 6.053, 0.626]], "H": [[7.068, 7.225, 2.681], [3.707, 4.414, 1.133], [1.056, 4.367, 1.094], [4.564, 2.275, 8.221], [3.349, 8.58, 4.512], [3.222, 2.243, 7.006], [3.497, 7.573, 6.915], [0.081, 7.77, 8.198], [3.526, 2.875, 0.979], [5.021, 6.455, 2.759], [3.698, 4.424, 2.843], [7.831, 2.38, 2.687], [7.407, 6.906, 5.059], [0.098, 0.257, 1.411], [0.718, 6.229, 2.885], [8.399, 5.588, 2.037], [4.82, 4.458, 6.999], [4.057, 5.064, 8.329], [5.388, 4.652, 0.0], [4.47, 2.779, 3.117], [3.815, 0.319, 8.23], [3.528, 0.575, 6.612], [7.274, 0.906, 2.993], [2.779, 6.022, 6.837], [8.48, 1.011, 8.172], [4.987, 8.402, 7.656], [2.942, 4.147, 7.59], [1.367, 7.962, 1.842], [3.987, 7.271, 1.024], [1.854, 5.055, 5.056], [4.856, 7.615, 6.044], [8.535, 7.461, 2.052], [8.196, 1.867, 0.879], [4.595, 7.81, 3.135], [3.41, 4.043, 6.074], [3.749, 7.277, 4.435], [8.088, 7.217, 0.41], [7.263, 0.791, 1.385], [8.243, 5.896, 3.942], [6.567, 5.93, 6.758], [2.942, 7.008, 2.189], [7.387, 7.164, 6.915], [1.355, 3.735, 5.488], [8.47, 3.438, 1.466], [2.424, 7.989, 0.285], [2.319, 8.626, 6.524], [5.182, 6.094, 7.488], [2.377, 8.644, 2.671]]}}, "structure_relaxed_by_dft": {"cubic_cell_side_angstrom": 8.776, "positions_angstrom": {"C": [[5.237, 3.189, 5.477], [3.055, 3.063, 4.35], [0.515, 0.355, 5.814], [3.21, 6.658, 7.502], [6.513, 4.638, 3.771], [0.029, 3.31, 8.166], [2.627, 3.064, 0.493], [5.701, 0.73, 5.227], [7.545, 0.222, 3.756], [6.004, 2.394, 1.856], [7.973, 4.669, 5.717], [4.357, 6.048, 8.194], [5.415, 8.509, 2.987], [1.124, 6.939, 5.172], [0.932, 5.213, 0.448], [0.995, 7.55, 7.611], [5.799, 8.005, 5.684], [3.927, 0.57, 1.472], [7.637, 1.308, 7.552], [1.218, 2.712, 7.39], [1.325, 4.269, 3.1], [2.874, 1.703, 4.964], [0.872, 2.846, 5.909], [0.76, 1.532, 3.638], [3.229, 0.561, 0.351], [8.421, 2.541, 3.57], [1.883, 1.924, 2.617], [3.949, 3.937, 5.121], [5.887, 7.628, 0.529], [1.423, 1.244, 7.791], [2.143, 7.087, 8.438], [6.311, 1.169, 1.078], [2.568, 6.077, 2.021], [7.987, 4.875, 4.159], [0.106, 3.921, 3.51], [5.017, 5.799, 1.955], [6.198, 3.634, 1.431], [1.624, 5.687, 3.099], [8.709, 4.876, 8.186], [0.711, 8.138, 4.735], [3.542, 0.758, 4.02], [6.311, 4.144, 0.065], [7.388, 5.618, 1.56], [5.042, 0.918, 3.88], [2.965, 0.79, 2.661], [6.815, 8.064, 6.792], [6.341, 3.28, 7.639], [0.267, 0.075, 3.505], [5.062, 1.812, 6.153], [4.786, 6.672, 0.697], [2.024, 5.967, 4.531], [1.255, 1.609, 5.102], [0.07, 5.402, 6.75], [5.853, 5.625, 4.747], [5.438, 2.294, 3.254], [6.412, 7.06, 4.668], [7.457, 2.451, 4.737], [0.149, 2.724, 0.78], [6.169, 3.16, 4.28], [0.71, 6.56, 6.527], [6.328, 1.067, 8.311], [2.302, 3.2, 3.242], [3.457, 6.286, 4.63], [6.53, 5.14, 6.038], [1.386, 0.056, 6.942], [7.359, 5.242, 0.114], [5.395, 0.075, 1.541], [1.931, 1.133, 0.249], [7.15, 0.994, 5.028], [7.127, 6.723, 0.61], [2.397, 3.415, 7.999], [4.374, 5.353, 4.788], [3.736, 5.124, 2.03], [5.732, 4.059, 6.567], [8.141, 3.155, 5.906], [6.651, 7.84, 3.444], [6.238, 4.893, 2.247], [3.615, 1.514, 6.233], [0.39, 8.281, 2.129], [7.705, 2.771, 7.31], [7.782, 0.481, 6.3], [5.969, 8.426, 8.009], [1.567, 2.242, 1.151], [5.464, 2.067, 7.652], [1.837, 6.119, 0.69]], "H": [[7.051, 7.237, 2.658], [3.652, 4.534, 1.15], [0.825, 4.536, 1.263], [4.559, 2.268, 8.21], [3.361, 8.573, 4.473], [3.197, 2.09, 7.046], [3.503, 7.48, 6.86], [0.121, 7.739, 8.209], [3.582, 3.078, 0.978], [5.064, 6.491, 2.763], [3.702, 4.438, 2.847], [7.833, 2.388, 2.676], [7.419, 6.915, 5.044], [0.099, 0.238, 1.385], [0.724, 6.246, 2.929], [8.33, 5.627, 2.059], [4.839, 4.465, 6.995], [4.013, 5.042, 8.385], [5.346, 4.596, 0.007], [4.486, 2.794, 3.13], [3.676, 0.284, 8.2], [3.591, 0.471, 6.497], [7.281, 0.912, 2.983], [2.793, 5.916, 6.827], [8.451, 0.949, 8.18], [4.956, 8.431, 7.642], [2.968, 4.138, 7.461], [1.351, 7.928, 1.822], [3.948, 7.259, 1.017], [1.893, 5.055, 5.101], [4.857, 7.605, 6.022], [8.515, 7.444, 2.035], [8.301, 1.859, 0.848], [4.579, 7.833, 3.108], [3.424, 4.04, 6.065], [3.776, 7.283, 4.45], [8.036, 7.247, 0.416], [7.295, 0.802, 1.364], [8.254, 5.893, 3.937], [6.568, 5.926, 6.766], [2.919, 7.076, 2.277], [7.382, 7.165, 6.933], [1.399, 3.705, 5.518], [8.534, 3.414, 1.494], [2.492, 7.937, 0.214], [2.328, 8.591, 6.479], [5.197, 6.036, 7.526], [2.359, 8.682, 2.624]]}}, "run_times": ["melt and quenches on learned NEPs in LAMMPS, and an anneal on PET-MAD-S 1.6, 6 runs (133 to 134 atoms): 6,106 to 14,783 s each on 4 vCPUs (AMD EPYC, Intel Xeon).", "r²SCAN+rVV10 relaxation in VASP, 6 runs (133 to 134 atoms): 438 to 1,426 s each on 16 vCPUs (AMD EPYC).", "r²SCAN response to a field in VASP, with no result: 3,350 s on 16 vCPUs (AMD EPYC).", "r²SCAN+rVV10 elastic constants in VASP, 6 runs (133 to 134 atoms): 497 to 913 s each on 16 vCPUs (AMD EPYC, Intel Xeon).", "HSE06 levels in VASP, 4 runs (133 to 134 atoms): 68 to 508 s each on 16 vCPUs (AMD EPYC, Intel Xeon).", "r²SCAN optical spectrum in VASP, 4 runs (133 to 134 atoms): 348 to 500 s each on 16 vCPUs (AMD EPYC).", "r²SCAN response to a field in VASP, 3 runs (133 to 134 atoms): 622 to 1,525 s each on 16 vCPUs (AMD EPYC).", "r²SCAN+rVV10 force constants in VASP, 3 runs (133 to 134 atoms): 327 to 660 s each on 16 vCPUs (AMD EPYC, Intel Xeon)."]}